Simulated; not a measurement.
{"material": "amorphous SiO₂/largely crystalline HfO₂ with an oxide layer of 50% Mg and 50% Y", "family": "dipole layers between amorphous silica and largely crystalline hafnia", "design": {"dopant": "Mg", "codopant": "Y", "share": 50}, "added_cations_1e14_per_cm2": {"Mg": 3.63, "Y": 3.63}, "method": "Learned potentials made this structure. NEP89 quenched the two films, and PET-MAD relaxed them, and then, with every mass set to 25 u, melted the middle of the stack at 5000 K, held it at 3200 K for 4.5 ps, cooled it to 1400 K in 9 ps and then to 100 K, and relaxed it. r²SCAN at 500 eV (PAW, Γ point, dipole correction) then relaxed it for up to 12 steps, towards 0.12 eV/Å. Atoms tagged 0 stayed where the potentials put them, and those tagged 2 moved as one body. The undoped stacks' and crystalline oxides' values were calculated beforehand in the DFT code, with the same PAW files. A threshold shift is the vacuum step of a blank, which is the same stack with a layer of HfO₂, less this stack's.", "check_against_measurements": "This method missed its check: for six elements, differences between mean shifts were 0.32 V off, where 0.25 was allowed and predicting no change gives 0.44. That supports a large change's direction, and not its size. The other quantities are unchecked. Measured with Y alone, in other stacks: −0.14 V for 0.1 nm of its oxide, and −0.22 V for 0.7 nm (Zheng et al., IEEE Transactions on Electron Devices, 2022).", "limits": "There is no silicon channel, gate metal or fixed charge, and the layer was put at the interface by hand. The potentials have no explicit long-range electrostatics. PET-MAD's energies favour large dipoles more than r²SCAN's do, so it probably exaggerates differences between layers. The slab's free faces can set its gap. The melt's height is fixed by an assumed volume for each oxide, which the added thickness mostly repeats.", "note": "This is one small glass. Its step scatters from glass to glass by 0.6 to 1.2 V, depending on the layer, so only the mean of many is a prediction. A state's shares are as the DFT code divides it among the atoms, and another division would give other shares.", "zero_of_the_shifts": "The blank only adds HfO₂ to HfO₂, which should shift nothing, yet its vacuum step lies 0.26 ± 0.05 V from that of the stack with no layer, for an unknown cause. So the zero of these shifts is unsure by about that much, and those from the blank were mostly more negative than the measured ones.", "threshold_shift_of_all_cells_V": {"mean": -0.422, "standard_error": 0.072, "cells": 128, "mean_from_the_stack_with_no_layer": -0.158}, "r2SCAN": {"vacuum_step_hafnia_less_silica_eV": -1.69, "slab_gap_eV": 3.278, "highest_filled_state_shares": {"Si": 0.04, "O": 0.94, "Hf": 0.0, "Y": 0.0, "Mg": 0.02}, "lowest_empty_state_shares": {"Si": 0.0, "O": 0.4, "Hf": 0.6, "Y": 0.0, "Mg": 0.0}, "threshold_shift_V": 0.423, "largest_force_left_eV_per_angstrom": 0.693, "dopants": {"Mg": {"effective_coordination_number": 4.01, "oxygen_bond_angstrom": 2.003, "share_of_its_oxygens_on_Si": 0.57, "share_of_its_oxygens_on_Hf": 0.36}, "Y": {"effective_coordination_number": 4.44, "oxygen_bond_angstrom": 2.213, "share_of_its_oxygens_on_Si": 0.6, "share_of_its_oxygens_on_Hf": 0.4}}, "Si_O_Si_bridges": 39, "oxygens_on_one_Si": 18, "O_O_bonds": 0}, "structure_from_the_learned_potentials": {"cell_angstrom": [10.5, 10.5, 29.0], "elements": "Si O Si O O O O O O Si O O Si O O O Si O O O Si O O O Si O O O O O Si O Si Si Si Si Si Si O O O O O Si Si O O O Si O O Si O Si Si O O Si O Si O O O O Si O O O O O Si O O O O Hf O O O O Hf O O Hf O Hf Hf O O O O O Hf O Hf O Hf O Hf Hf Hf O Hf O Hf O Hf O Hf O O Hf O O Hf O Hf O O O O O O Hf Hf Hf Hf O O O O Hf O O O O O O O O O Hf O O O Y Y O O Mg O O O Y Mg O Mg O Y O Mg O", "tags": "110101100111101110000000111110101111000111001001001010011001101110010001122221121222121211112112111212122211222112112211121112211222222211112212111111111111111111", "positions_angstrom": [[9.464, 1.636, 15.99], [8.886, 4.755, 10.42], [9.562, 9.841, 6.762], [7.602, 6.99, 10.773], [8.583, 8.67, 6.154], [2.072, 0.074, 10.448], [10.464, 1.214, 11.645], [3.155, 3.699, 8.317], [9.185, 4.072, 6.057], [4.608, 6.852, 13.191], [3.987, 8.786, 10.331], [0.59, 9.294, 12.266], [7.752, 8.344, 9.925], [2.905, 9.26, 8.05], [5.26, 8.226, 12.53], [6.372, 3.95, 10.648], [2.577, 9.226, 9.657], [1.441, 1.63, 7.753], [7.373, 2.01, 6.236], [2.531, 6.176, 7.767], [7.741, 3.559, 6.688], [5.068, 5.57, 8.047], [2.299, 7.861, 5.826], [6.284, 1.317, 8.508], [1.289, 0.328, 11.874], [1.596, 3.117, 10.12], [9.268, 8.905, 10.203], [3.994, 3.227, 11.53], [4.329, 8.943, 16.484], [8.574, 0.166, 7.779], [5.154, 9.301, 11.325], [7.752, 3.458, 8.344], [5.591, 9.956, 16.215], [7.812, 3.64, 9.93], [5.37, 4.076, 11.929], [8.965, 1.756, 12.038], [7.122, 0.737, 7.252], [2.515, 6.272, 6.149], [0.587, 4.054, 7.772], [2.231, 0.931, 13.03], [5.84, 3.294, 13.267], [3.204, 5.336, 10.183], [2.121, 0.061, 5.848], [1.067, 1.28, 6.184], [8.739, 6.023, 11.412], [4.037, 5.784, 5.672], [10.129, 0.573, 5.849], [1.364, 8.179, 9.996], [3.575, 5.255, 8.601], [0.416, 9.106, 7.274], [4.98, 5.621, 12.181], [7.108, 8.424, 6.853], [8.008, 2.26, 15.735], [5.492, 5.781, 6.486], [1.964, 9.177, 6.724], [5.061, 0.357, 11.727], [8.201, 5.675, 12.88], [1.657, 3.068, 8.489], [7.347, 8.009, 8.412], [2.609, 4.047, 11.048], [6.609, 9.368, 10.493], [6.373, 9.893, 6.693], [2.307, 4.288, 17.464], [1.862, 4.405, 12.389], [0.093, 8.308, 10.993], [0.985, 2.749, 5.475], [1.237, 5.369, 5.601], [8.26, 2.198, 10.564], [6.233, 7.219, 6.22], [6.572, 4.59, 6.16], [0.334, 4.105, 6.172], [10.149, 6.844, 11.525], [9.202, 3.0, 13.01], [2.4, 8.184, 21.705], [0.637, 3.251, 23.52], [4.149, 7.07, 21.992], [5.895, 5.664, 21.506], [0.601, 1.671, 19.818], [3.854, 9.64, 19.325], [7.653, 0.444, 23.457], [5.782, 0.375, 19.348], [4.145, 3.255, 23.518], [0.644, 0.442, 23.463], [4.143, 1.82, 21.993], [9.573, 0.321, 15.071], [0.649, 7.068, 21.998], [5.933, 5.132, 19.328], [7.641, 3.254, 23.516], [4.217, 1.653, 19.793], [2.382, 1.659, 17.792], [5.852, 6.618, 17.867], [4.329, 2.824, 15.594], [9.392, 4.403, 23.093], [9.755, 1.327, 17.607], [3.971, 3.002, 17.552], [2.388, 0.407, 21.508], [9.298, 5.285, 19.427], [9.38, 6.688, 17.741], [7.513, 6.869, 14.279], [2.391, 4.402, 23.093], [4.362, 8.011, 18.306], [5.893, 2.935, 21.698], [0.43, 8.063, 18.095], [4.142, 5.694, 23.459], [0.639, 1.817, 21.991], [4.156, 8.503, 23.52], [7.561, 7.822, 17.98], [5.7, 0.144, 14.738], [5.894, 4.404, 23.087], [7.649, 8.503, 23.518], [5.9, 8.187, 21.696], [2.401, 5.502, 19.346], [7.825, 5.588, 15.696], [9.392, 5.663, 21.512], [0.692, 2.985, 18.004], [4.098, 6.78, 19.906], [9.402, 9.656, 23.089], [9.403, 8.185, 21.705], [9.556, 4.094, 17.773], [6.957, 9.01, 16.351], [7.643, 1.121, 19.733], [0.654, 8.5, 23.525], [0.751, 4.314, 19.599], [2.434, 0.51, 19.422], [9.488, 0.367, 19.344], [7.644, 1.819, 21.987], [5.902, 9.652, 23.088], [4.033, 4.285, 19.358], [0.737, 8.25, 16.067], [5.897, 0.411, 21.506], [7.64, 5.696, 23.465], [7.649, 7.07, 21.992], [4.146, 0.444, 23.462], [2.39, 2.931, 21.708], [9.398, 0.41, 21.502], [2.386, 5.659, 21.51], [0.521, 5.451, 15.051], [7.722, 6.802, 19.799], [2.456, 7.078, 17.849], [0.63, 6.881, 19.787], [0.643, 5.692, 23.47], [2.401, 9.653, 23.094], [7.645, 4.239, 19.708], [9.391, 2.938, 21.7], [9.084, 9.126, 18.461], [2.168, 6.666, 15.55], [6.483, 3.709, 15.516], [0.244, 2.67, 15.82], [5.815, 3.866, 17.621], [6.628, 0.926, 10.385], [8.537, 8.506, 14.082], [6.214, 8.967, 18.958], [5.509, 0.67, 17.36], [0.522, 3.662, 13.821], [10.323, 9.13, 14.536], [0.93, 9.72, 19.075], [7.728, 10.378, 14.262], [3.107, 7.003, 13.681], [4.358, 1.541, 13.526], [7.905, 0.653, 12.489], [9.591, 5.299, 16.312], [5.564, 6.57, 14.48]]}, "structure_after_r2SCAN": {"cell_angstrom": [10.5, 10.5, 29.0], "elements": "Si O Si O O O O O O Si O O Si O O O Si O O O Si O O O Si O O O O O Si O Si Si Si Si Si Si O O O O O Si Si O O O Si O O Si O Si Si O O Si O Si O O O O Si O O O O O Si O O O O Hf O O O O Hf O O Hf O Hf Hf O O O O O Hf O Hf O Hf O Hf Hf Hf O Hf O Hf O Hf O Hf O O Hf O O Hf O Hf O O O O O O Hf Hf Hf Hf O O O O Hf O O O O O O O O O Hf O O O Y Y O O Mg O O O Y Mg O Mg O Y O Mg O", "tags": "110101100111101110000000111110101111000111001001001010011001101110010001122221121222121211112112111212122211222112112211121112211222222211112212111111111111111111", "positions_angstrom": [[9.23, 1.448, 15.608], [8.974, 4.682, 10.463], [9.562, 9.841, 6.762], [7.657, 6.853, 10.713], [8.583, 8.67, 6.154], [2.186, -0.1, 10.478], [10.475, 0.972, 11.531], [3.155, 3.699, 8.317], [9.185, 4.072, 6.057], [4.537, 6.576, 12.872], [4.043, 8.527, 10.291], [0.637, 9.132, 12.245], [7.813, 8.229, 9.918], [2.905, 9.26, 8.05], [5.452, 7.939, 12.445], [6.538, 3.636, 10.628], [2.638, 9.06, 9.648], [1.441, 1.63, 7.753], [7.373, 2.01, 6.236], [2.531, 6.176, 7.767], [7.741, 3.559, 6.688], [5.068, 5.57, 8.047], [2.299, 7.861, 5.826], [6.284, 1.317, 8.508], [1.31, 0.151, 11.826], [1.554, 3.114, 10.121], [9.338, 8.762, 10.177], [4.064, 3.058, 11.186], [4.169, 8.545, 15.973], [8.574, 0.166, 7.779], [5.218, 9.09, 11.26], [7.752, 3.458, 8.344], [5.467, 9.503, 15.733], [7.978, 3.55, 9.891], [5.399, 3.863, 11.729], [9.023, 1.669, 11.78], [7.122, 0.737, 7.252], [2.515, 6.272, 6.149], [0.587, 4.054, 7.772], [2.118, 0.913, 12.994], [5.735, 3.118, 13.113], [3.146, 5.336, 10.162], [2.121, 0.061, 5.848], [1.067, 1.28, 6.184], [8.745, 5.918, 11.479], [4.037, 5.784, 5.672], [10.129, 0.573, 5.849], [1.407, 8.028, 9.974], [3.575, 5.255, 8.601], [0.416, 9.106, 7.274], [5.046, 5.431, 11.84], [7.108, 8.424, 6.853], [7.938, 2.369, 15.333], [5.492, 5.781, 6.486], [1.964, 9.177, 6.724], [5.0, 0.124, 11.652], [8.094, 5.605, 12.91], [1.657, 3.068, 8.489], [7.347, 8.009, 8.412], [2.684, 3.973, 10.98], [6.676, 9.249, 10.492], [6.373, 9.893, 6.693], [2.268, 3.724, 17.154], [2.19, 4.25, 12.457], [0.138, 8.137, 10.97], [0.985, 2.749, 5.475], [1.237, 5.369, 5.601], [8.569, 2.095, 10.26], [6.233, 7.219, 6.22], [6.572, 4.59, 6.16], [0.334, 4.105, 6.172], [10.177, 6.719, 11.593], [9.31, 2.884, 12.764], [2.317, 7.688, 21.193], [0.554, 2.754, 23.008], [4.066, 6.574, 21.48], [5.812, 5.168, 20.994], [0.517, 1.152, 19.317], [3.783, 9.11, 18.82], [7.57, -0.053, 22.945], [5.71, -0.234, 18.861], [4.062, 2.758, 23.006], [0.561, -0.055, 22.951], [4.06, 1.323, 21.482], [9.222, 0.128, 14.683], [0.566, 6.571, 21.486], [5.896, 4.647, 18.9], [7.558, 2.757, 23.004], [4.144, 1.146, 19.228], [2.289, 1.114, 17.304], [5.7, 6.044, 17.355], [4.252, 2.516, 15.328], [9.308, 3.907, 22.581], [9.491, 0.968, 17.189], [3.929, 2.461, 17.339], [2.304, -0.089, 20.996], [9.256, 4.774, 18.938], [9.419, 6.18, 17.34], [7.197, 6.988, 14.068], [2.308, 3.906, 22.581], [4.272, 7.483, 17.749], [5.81, 2.439, 21.186], [0.361, 7.576, 17.576], [4.059, 5.198, 22.948], [0.556, 1.321, 21.479], [4.072, 8.006, 23.008], [7.514, 7.173, 17.357], [5.618, -0.188, 14.333], [5.811, 3.908, 22.575], [7.566, 8.007, 23.006], [5.817, 7.691, 21.185], [2.305, 5.021, 18.852], [7.684, 5.825, 15.596], [9.309, 5.167, 21.0], [0.624, 2.494, 17.581], [3.966, 6.334, 19.391], [9.319, 9.159, 22.577], [9.32, 7.689, 21.193], [9.531, 3.664, 17.261], [6.755, 8.412, 15.704], [7.537, 0.554, 19.262], [0.571, 8.004, 23.014], [0.651, 3.819, 19.184], [2.338, -0.04, 18.915], [9.375, -0.162, 18.808], [7.561, 1.323, 21.475], [5.819, 9.156, 22.576], [3.978, 3.814, 19.004], [0.567, 7.892, 15.548], [5.814, -0.086, 20.994], [7.557, 5.199, 22.953], [7.566, 6.574, 21.48], [4.063, -0.053, 22.95], [2.307, 2.435, 21.196], [9.315, -0.086, 20.99], [2.302, 5.163, 20.998], [0.534, 4.951, 14.705], [7.598, 6.278, 19.234], [2.352, 6.583, 17.254], [0.623, 6.413, 19.304], [0.56, 5.196, 22.958], [2.318, 9.156, 22.582], [7.611, 3.732, 19.26], [9.308, 2.441, 21.188], [8.955, 8.627, 17.842], [2.022, 6.386, 14.916], [6.249, 3.721, 15.235], [0.2, 2.191, 15.463], [5.775, 3.327, 17.313], [6.641, 0.871, 10.36], [8.362, 8.426, 13.459], [6.134, 8.409, 18.301], [5.478, 0.175, 16.899], [0.747, 3.105, 13.547], [10.105, 8.96, 14.183], [0.799, 9.225, 18.582], [7.547, 10.223, 13.718], [3.039, 6.989, 13.114], [4.298, 1.381, 13.385], [7.769, 0.716, 12.103], [9.451, 4.899, 15.771], [5.294, 6.095, 14.238]]}, "run_times": ["melt and quench of 2 cells with the learned potential PET-MAD, 64 runs (162 atoms): 3,751 to 5,517 s each on 4 vCPUs (AMD EPYC).", "r²SCAN relaxation, 128 runs (162 atoms): 134 to 1,151 s each on 16 vCPUs (AMD EPYC, Intel Xeon).", "HSE06 single point, 4 runs (162 atoms): 426 to 586 s each on 16 vCPUs (AMD EPYC)."]}